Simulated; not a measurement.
{"material": "amorphous Zr₀.₆Si₀.₄O₂ on monolayer WS₂", "family": "amorphous insulators on monolayer channels", "design": {"channel": "WS2", "host": "Zr", "guest": "Si", "share": 0.4, "nitrogen": 0}, "what": "band alignment of amorphous Zr₀.₆Si₀.₄O₂ and monolayer WS₂, as the mean of 16 stacks", "method": "A stack is periodic, with one perfect trigonal prismatic sheet of 12 formula units between the two faces of a film of the insulator. The film was melted and quenched alone by the learned potential PET-MAD, with every mass set to 25 u, and four hydrogens on each face, which extra anions balance (two H₂O in an oxide). Restraints kept it within 21 Å, the anions apart, and each hydrogen on an anion near its face. That potential, with D3's dispersion, laid the sheet on the film and set the stack's height. Then r²SCAN+rVV10 relaxed its atoms for up to about eight steps at Γ, and r²SCAN at one other k-point lined up the sheet and the film's middle by the potentials at their atoms. The insulator's edges are medians over 6 cells of the glass alone, which PET-MAD quenched and r²SCAN relaxed. They are from PBE0 with 1/ε∞ of exact exchange, in one snapshot of PET-MAD's zero-point and 300 K vibrations. The sheet is cut from the 2H crystal, as r²SCAN+rVV10 relaxes that. Its edges are the free sheet's in HSE06, each moved as spin–orbit coupling moves r²SCAN's. The code is our DFT code, but for the crystal, the spin–orbit shifts and the glass's ε∞, which are VASP's. The optical permittivity is from r²SCAN in VASP.", "check_against_measurements": {"summary": "This method failed its check, against 20 barriers for holes by photoemission on MoS₂ and WS₂ of one or more layers. A change of insulator was 1.31 eV off (root mean square), where 0.5 was allowed and predicting no change gives 1.28. The values were 1.0 eV off, and the worst, one each of TiO₂ and ZnO, 2.5 eV. Three changes of channel on silica were 0.95 eV off, against 0.57. Six conduction edges by internal photoemission were from 0.4 eV too low to 1.4 eV too high. These figures are from before hydrogen was tethered to the anions in the melt. The channel's gap, which the barrier for electrons subtracts, is unchecked, as are the density, the permittivity and the bonds.", "properties": {}}, "caveats": ["The barriers rest on the dipoles of the film's faces, which the potential and the assumed amount of hydrogen set, and the standard errors leave that out. The potential feels no long-range field, and nothing keeps a film unpolarised. So a stack's barriers are for the film's middle, between faces whose own can differ by 2 eV. An insulator that is grown on a sheet may meet it quite differently, and its screening of the sheet's gap isn't included.", "A stack has a gap if r²SCAN gives it over 0.3 eV at its one k-point. The others are averaged in, and the mean is unsound if they are the majority.", "By our own rule, a cell is partly crystallised if its cations' strongest Bragg peak is over half a perfect crystal's. Glassy ones have 0.15 to 0.4 of it, and some lie between.", "The hybrid's gaps of these glasses can miss those of real films by about 2 eV either way. Silica's is 9.9 eV against a measured 8.9 (Afanas'ev and Stesmans, 2000).", "The quick quench leaves defects in some films, such as molecules of water, or silicon with under four anions."], "against_photoemission": "This very pair wasn't compared. In the check's ZrO₂ on monolayer WS₂, the barrier for holes is 0.57 eV below one group's measured value. This design may miss by another amount.", "percent_of_stacks_with_a_gap": 100.0, "channel_gap_ev": 2.09, "values": {"electron_barrier_ev": 1.64, "hole_barrier_ev": 2.997, "insulator_gap_ev": 6.727, "density_g_cm3": 3.829, "optical_permittivity": 3.316}, "standard_errors_of_sampling": {"electron_barrier_ev": 0.136, "hole_barrier_ev": 0.13, "insulator_gap_ev": 0.061, "density_g_cm3": 0.043, "optical_permittivity": 0.032}, "standard_deviation_between_stacks_ev": 0.501, "with_the_glass_edges_from": {"r2scan": {"electron_barrier_ev": 0.82, "hole_barrier_ev": 1.642}, "hse06": {"electron_barrier_ev": 1.176, "hole_barrier_ev": 2.402}, "dielectric_dependent_pbe0_at_rest": {"electron_barrier_ev": 1.706, "hole_barrier_ev": 3.117}}, "partly_crystallised_but_counted_with_the_rest": {"stacks": "0 of 16", "cells_of_the_glass": "0 of 6"}, "estimate_for_four_sheets": {"how": "No such stack was calculated. Four free sheets' edges are placed by the potentials at their outermost sheet's atoms, in the monolayer's line-up. They are from a 6×6 k-mesh, which can widen the gap by about 0.1 eV.", "electron_barrier_ev": 1.675, "hole_barrier_ev": 3.378, "channel_gap_ev": 1.674}, "definitions": "The barrier for holes is the channel's valence edge less the insulator's, and that for electrons is the insulator's conduction edge less the channel's. By our own rule, the glass's valence edge passes over one filled level for every 20 anions, which in oxides usually puts it 0.2 to 0.7 eV under the highest, and with nitrogen can put it further. Its conduction edge passes over up to as many empty levels that are spread over fewer than ten atoms.", "run_times": ["r²SCAN and HSE06 on the channel in our DFT code, 2 runs (3 to 12 atoms): 22 to 28 s each on 16 vCPUs (AMD EPYC, Intel Xeon).", "melt, quench and vibrations of the glass with PET-MAD, 6 runs (105 atoms): 1,181 to 1,304 s each on 4 vCPUs (Intel Xeon).", "r²SCAN relaxation of the glass in our DFT code, 6 runs (105 atoms): 92 to 478 s each on 16 vCPUs (AMD EPYC, Intel Xeon).", "levels of the glass in our DFT code, once with HSE06 and twice with dielectric-dependent PBE0, 6 runs (105 atoms): 206 to 408 s each on 16 vCPUs (AMD EPYC, Intel Xeon).", "melt and quench of the film with PET-MAD, 16 runs (132 atoms): 2,262 to 4,418 s each on 4 vCPUs (AMD EPYC).", "relaxation of the sheet on the film with PET-MAD and D3, 16 runs (168 atoms): 488 to 730 s each on 4 vCPUs (AMD EPYC).", "r²SCAN+rVV10 relaxation of the stack in our DFT code, 16 runs (168 atoms): 62 to 149 s each on 16 vCPUs (AMD EPYC)."]}